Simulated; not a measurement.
{"material": "amorphous SiO₂/largely crystalline HfO₂ with an oxide layer of 50% Al and 50% In", "family": "dipole layers between amorphous silica and largely crystalline hafnia", "design": {"dopant": "Al", "codopant": "In", "share": 50}, "added_cations_1e14_per_cm2": {"Al": 3.63, "In": 3.63}, "method": "Learned potentials made this structure. NEP89 quenched the two films, and PET-MAD relaxed them, and then, with every mass set to 25 u, melted the middle of the stack at 5000 K, held it at 3200 K for 4.5 ps, cooled it to 1400 K in 9 ps and then to 100 K, and relaxed it. r²SCAN at 500 eV (PAW, Γ point, dipole correction) then relaxed it for up to 12 steps, towards 0.12 eV/Å. Atoms tagged 0 stayed where the potentials put them, and those tagged 2 moved as one body. The undoped stacks' and crystalline oxides' values were calculated beforehand in the DFT code, with the same PAW files. A threshold shift is the vacuum step of a blank, which is the same stack with a layer of HfO₂, less this stack's.", "check_against_measurements": "This method missed its check: for six elements, differences between mean shifts were 0.32 V off, where 0.25 was allowed and predicting no change gives 0.44. That supports a large change's direction, and not its size. The other quantities are unchecked. Measured with Al alone, in other stacks: +40 mV for each 10¹⁴/cm² (Suarez-Segovia et al., IEEE Electron Device Letters), and +0.12 V for 0.56 nm of its oxide (Zheng et al., IEEE Transactions on Electron Devices, 2022). No measured shift was compared for In.", "limits": "There is no silicon channel, gate metal or fixed charge, and the layer was put at the interface by hand. The potentials have no explicit long-range electrostatics. PET-MAD's energies favour large dipoles more than r²SCAN's do, so it probably exaggerates differences between layers. The slab's free faces can set its gap. The melt's height is fixed by an assumed volume for each oxide, which the added thickness mostly repeats.", "note": "This is one small glass. Its step scatters from glass to glass by 0.6 to 1.2 V, depending on the layer, so only the mean of many is a prediction. A state's shares are as the DFT code divides it among the atoms, and another division would give other shares.", "zero_of_the_shifts": "The blank only adds HfO₂ to HfO₂, which should shift nothing, yet its vacuum step lies 0.26 ± 0.05 V from that of the stack with no layer, for an unknown cause. So the zero of these shifts is unsure by about that much, and those from the blank were mostly more negative than the measured ones.", "threshold_shift_of_all_cells_V": {"mean": 0.037, "standard_error": 0.075, "cells": 128, "mean_from_the_stack_with_no_layer": 0.302}, "r2SCAN": {"vacuum_step_hafnia_less_silica_eV": -1.207, "slab_gap_eV": 3.328, "highest_filled_state_shares": {"O": 0.95, "Si": 0.04, "Hf": 0.0, "In": 0.01, "Al": 0.0}, "lowest_empty_state_shares": {"O": 0.54, "Si": 0.03, "Hf": 0.03, "In": 0.38, "Al": 0.02}, "threshold_shift_V": 0.753, "largest_force_left_eV_per_angstrom": 0.069, "dopants": {"Al": {"effective_coordination_number": 4.36, "oxygen_bond_angstrom": 1.795, "share_of_its_oxygens_on_Si": 0.25, "share_of_its_oxygens_on_Hf": 0.69}, "In": {"effective_coordination_number": 4.01, "oxygen_bond_angstrom": 2.094, "share_of_its_oxygens_on_Si": 0.33, "share_of_its_oxygens_on_Hf": 0.53}}, "Si_O_Si_bridges": 42, "oxygens_on_one_Si": 12, "O_O_bonds": 0}, "structure_from_the_learned_potentials": {"cell_angstrom": [10.5, 10.5, 29.0], "elements": "O O Si Si Si O O O Si O O Si O O Si O Si O Si Si O O O O O Si O Si O O O O Si O Si Si O O Si O O O O Si O O O O O O Si O O Si O O O O O O Si O Si O Si Si O O O Si Si O O O O O O O Hf O O Hf O Hf O Hf Hf O Hf O Hf Hf O O Hf O O O Hf O O O O O O Hf O O Hf O O Hf O O Hf O Hf O Hf O Hf Hf Hf O Hf O Hf O O O Hf O O O O O O O O O Hf O O Hf O O O In Al O Al O O In O O O O Al In O O Al In", "tags": "11100011100110011011101000011110000000100010011110101111001111101011100022111121112122111221121122212221122111211111211112212211121212112211111211111111111111111111", "positions_angstrom": [[5.533, 8.392, 10.147], [9.344, 0.79, 10.768], [0.723, 6.391, 11.165], [5.177, 0.056, 6.912], [10.236, 8.836, 7.297], [8.065, 0.122, 8.611], [1.541, 2.741, 13.295], [1.416, 7.785, 11.628], [5.803, 2.104, 11.183], [1.141, 4.42, 7.691], [4.697, 5.555, 5.731], [0.423, 3.755, 12.786], [7.375, 2.459, 11.141], [2.021, 5.082, 5.326], [1.091, 3.98, 6.125], [0.678, 9.811, 13.163], [3.99, 8.454, 13.217], [6.965, 6.523, 6.874], [9.082, 10.067, 9.756], [4.769, 4.457, 9.473], [1.123, 6.213, 9.601], [5.476, 10.496, 8.474], [8.069, 6.821, 9.26], [4.266, 1.364, 6.512], [8.49, 2.088, 6.882], [3.159, 6.142, 5.857], [2.283, 10.496, 5.541], [5.029, 9.906, 9.874], [2.064, 5.82, 15.882], [2.804, 1.788, 10.625], [5.256, 5.665, 10.414], [9.384, 10.019, 6.502], [2.674, 8.983, 6.055], [4.204, 9.258, 6.632], [2.622, 1.268, 6.525], [8.585, 3.684, 6.538], [8.774, 4.814, 7.718], [2.877, 6.382, 7.444], [2.391, 0.576, 9.685], [6.706, 0.15, 6.305], [2.934, 7.616, 5.173], [1.292, 8.655, 6.886], [1.234, 10.283, 10.601], [8.154, 0.487, 7.033], [1.854, 2.555, 5.946], [8.519, 8.937, 10.82], [3.168, 4.594, 9.313], [4.226, 1.354, 17.072], [5.179, 3.002, 9.985], [9.471, 7.399, 7.105], [4.536, 0.406, 15.767], [7.084, 4.106, 5.947], [7.028, 6.996, 11.697], [8.75, 1.923, 11.789], [5.58, 0.48, 10.955], [4.33, 7.239, 12.193], [10.009, 3.853, 5.692], [5.543, 4.683, 8.095], [3.172, 9.646, 12.352], [9.618, 6.66, 11.406], [8.295, 7.326, 10.752], [5.845, 6.392, 15.573], [1.625, 9.366, 11.864], [2.164, 1.002, 8.084], [5.5, 7.074, 11.104], [2.068, 5.464, 8.507], [1.059, 5.085, 12.055], [3.434, 9.825, 9.684], [5.12, 2.456, 12.594], [8.352, 6.4, 7.737], [6.032, 5.204, 6.621], [10.206, 9.215, 8.878], [9.399, 3.346, 22.183], [1.893, 10.206, 21.564], [9.993, 1.768, 20.268], [10.014, 4.181, 14.154], [8.262, 6.979, 14.402], [5.991, 0.72, 15.205], [3.336, 8.607, 22.012], [7.029, 6.47, 18.465], [7.825, 4.427, 20.177], [6.689, 8.131, 15.096], [9.978, 8.69, 23.827], [6.039, 3.784, 20.961], [1.924, 1.612, 23.489], [3.105, 1.57, 21.826], [5.762, 5.378, 17.176], [5.016, 5.725, 20.929], [9.886, 3.073, 16.104], [4.153, 3.388, 21.978], [8.71, 1.427, 21.978], [0.665, 0.127, 19.838], [1.929, 9.935, 18.27], [6.834, 4.762, 22.723], [5.973, 0.002, 20.771], [7.278, 0.639, 19.02], [9.79, 7.04, 21.941], [7.236, 7.753, 23.754], [5.961, 6.626, 22.802], [9.906, 10.209, 18.074], [9.904, 10.181, 21.687], [1.528, 3.562, 21.689], [2.005, 8.658, 23.642], [5.208, 9.21, 19.151], [5.398, 8.923, 13.801], [0.65, 6.933, 23.402], [1.747, 6.822, 21.704], [2.08, 1.808, 19.89], [5.848, 7.356, 19.845], [5.576, 3.411, 19.019], [1.916, 5.037, 23.712], [3.778, 2.464, 18.53], [2.356, 5.171, 19.844], [0.864, 8.747, 15.957], [8.131, 9.33, 18.354], [4.493, 1.302, 20.08], [8.744, 5.25, 21.943], [4.394, 6.701, 18.164], [0.688, 3.412, 19.67], [9.645, 3.346, 18.164], [1.03, 6.913, 19.9], [3.047, 5.183, 22.003], [0.536, 3.395, 23.383], [0.277, 6.91, 14.091], [8.406, 8.55, 22.349], [9.92, 1.43, 23.67], [3.538, 8.728, 18.157], [10.194, 5.327, 19.874], [1.759, 7.314, 18.027], [7.403, 10.343, 22.346], [2.664, 5.376, 17.641], [9.94, 5.22, 23.724], [1.858, 3.498, 18.014], [5.42, 8.398, 21.565], [7.415, 6.815, 21.347], [3.054, 8.092, 20.133], [3.966, 6.773, 23.064], [4.332, 0.031, 22.25], [4.214, 9.419, 16.379], [8.301, 1.889, 16.082], [8.819, 5.499, 18.254], [6.834, 1.999, 21.369], [6.999, 8.851, 16.879], [0.712, 10.28, 23.276], [2.928, 8.029, 14.305], [4.159, 4.182, 17.121], [9.852, 3.117, 11.76], [1.457, 0.061, 15.106], [0.453, 8.707, 17.74], [8.459, 1.466, 13.3], [1.636, 7.291, 15.115], [7.429, 4.267, 17.182], [8.172, 9.65, 14.592], [3.224, 1.818, 12.663], [0.277, 8.672, 19.824], [9.711, 5.263, 16.414], [0.671, 1.71, 15.891], [9.486, 7.511, 18.009], [9.565, 5.827, 14.757], [9.56, 8.549, 13.642], [3.359, 0.724, 14.623], [7.52, 8.875, 20.184], [7.666, 0.861, 14.734], [7.517, 2.445, 18.17]]}, "structure_after_r2SCAN": {"cell_angstrom": [10.5, 10.5, 29.0], "elements": "O O Si Si Si O O O Si O O Si O O Si O Si O Si Si O O O O O Si O Si O O O O Si O Si Si O O Si O O O O Si O O O O O O Si O O Si O O O O O O Si O Si O Si Si O O O Si Si O O O O O O O Hf O O Hf O Hf O Hf Hf O Hf O Hf Hf O O Hf O O O Hf O O O O O O Hf O O Hf O O Hf O O Hf O Hf O Hf O Hf Hf Hf O Hf O Hf O O O Hf O O O O O O O O O Hf O O Hf O O O In Al O Al O O In O O O O Al In O O Al In", "tags": "11100011100110011011101000011110000000100010011110101111001111101011100022111121112122111221121122212221122111211111211112212211121212112211111211111111111111111111", "positions_angstrom": [[5.554, 8.42, 10.169], [9.395, 0.822, 10.731], [0.758, 6.457, 11.134], [5.177, 0.056, 6.912], [10.236, 8.836, 7.297], [8.065, 0.122, 8.611], [1.608, 2.817, 13.235], [1.461, 7.845, 11.596], [5.863, 2.142, 11.157], [1.141, 4.42, 7.691], [4.697, 5.555, 5.731], [0.482, 3.818, 12.726], [7.434, 2.493, 11.069], [2.021, 5.082, 5.326], [1.091, 3.98, 6.125], [0.777, 9.886, 13.148], [4.064, 8.539, 13.2], [6.965, 6.523, 6.874], [9.095, 10.085, 9.748], [4.773, 4.484, 9.477], [1.129, 6.26, 9.567], [5.476, 10.496, 8.474], [8.074, 6.836, 9.259], [4.266, 1.364, 6.512], [8.49, 2.088, 6.882], [3.159, 6.142, 5.857], [2.283, 10.496, 5.541], [5.049, 9.931, 9.886], [2.205, 5.896, 15.797], [2.847, 1.82, 10.6], [5.254, 5.696, 10.419], [9.384, 10.019, 6.502], [2.674, 8.983, 6.055], [4.204, 9.258, 6.632], [2.622, 1.268, 6.525], [8.585, 3.684, 6.538], [8.774, 4.814, 7.718], [2.877, 6.382, 7.444], [2.416, 0.604, 9.676], [6.706, 0.15, 6.305], [2.934, 7.616, 5.173], [1.292, 8.655, 6.886], [1.259, 10.324, 10.58], [8.154, 0.487, 7.033], [1.854, 2.555, 5.946], [8.526, 8.969, 10.818], [3.169, 4.612, 9.327], [4.35, 1.47, 17.006], [5.201, 3.033, 9.98], [9.471, 7.399, 7.105], [4.656, 0.522, 15.703], [7.084, 4.106, 5.947], [7.055, 7.01, 11.698], [8.818, 1.987, 11.723], [5.62, 0.519, 10.942], [4.37, 7.272, 12.225], [10.009, 3.853, 5.692], [5.543, 4.683, 8.095], [3.244, 9.702, 12.31], [9.655, 6.716, 11.387], [8.313, 7.355, 10.746], [5.942, 6.523, 15.522], [1.692, 9.424, 11.84], [2.164, 1.002, 8.084], [5.522, 7.097, 11.118], [2.068, 5.464, 8.507], [1.116, 5.152, 12.01], [3.456, 9.848, 9.688], [5.199, 2.517, 12.571], [8.352, 6.4, 7.737], [6.032, 5.204, 6.621], [10.206, 9.215, 8.878], [9.554, 3.463, 22.108], [2.048, 10.324, 21.489], [10.147, 1.876, 20.199], [10.082, 4.257, 14.093], [8.366, 7.066, 14.384], [6.111, 0.836, 15.151], [3.49, 8.724, 21.938], [7.154, 6.566, 18.404], [7.973, 4.55, 20.106], [6.792, 8.248, 15.028], [10.132, 8.807, 23.752], [6.184, 3.892, 20.888], [2.078, 1.729, 23.414], [3.259, 1.687, 21.751], [5.899, 5.488, 17.107], [5.167, 5.839, 20.862], [10.016, 3.17, 16.046], [4.308, 3.506, 21.904], [8.865, 1.544, 21.903], [0.82, 0.237, 19.759], [2.074, 10.032, 18.184], [6.989, 4.88, 22.648], [6.126, 0.122, 20.698], [7.416, 0.751, 18.948], [9.945, 7.157, 21.867], [7.391, 7.87, 23.679], [6.116, 6.744, 22.727], [10.04, 10.312, 18.032], [10.059, 10.298, 21.613], [1.683, 3.679, 21.614], [2.159, 8.775, 23.568], [5.344, 9.332, 19.073], [5.485, 9.029, 13.73], [0.805, 7.05, 23.328], [1.902, 6.939, 21.629], [2.235, 1.923, 19.807], [5.976, 7.47, 19.773], [5.737, 3.534, 18.936], [2.071, 5.154, 23.637], [3.917, 2.59, 18.458], [2.515, 5.28, 19.764], [0.926, 8.825, 15.912], [8.258, 9.443, 18.284], [4.658, 1.454, 20.02], [8.898, 5.367, 21.869], [4.522, 6.814, 18.084], [0.824, 3.52, 19.606], [9.768, 3.447, 18.114], [1.191, 7.009, 19.826], [3.202, 5.3, 21.928], [0.69, 3.512, 23.308], [0.382, 6.984, 14.044], [8.561, 8.667, 22.274], [10.074, 1.547, 23.596], [3.686, 8.824, 18.077], [10.35, 5.432, 19.804], [1.893, 7.416, 17.944], [7.558, 10.46, 22.272], [2.8, 5.472, 17.553], [10.095, 5.338, 23.649], [1.976, 3.613, 17.937], [5.575, 8.515, 21.49], [7.566, 6.939, 21.275], [3.223, 8.196, 20.062], [4.12, 6.89, 22.989], [4.486, 0.148, 22.176], [4.359, 9.535, 16.315], [8.43, 1.979, 16.027], [8.949, 5.61, 18.2], [6.994, 2.118, 21.295], [7.134, 8.938, 16.814], [0.866, 10.397, 23.202], [3.005, 8.183, 14.318], [4.301, 4.281, 17.066], [9.92, 3.181, 11.685], [1.586, 0.126, 15.092], [0.579, 8.801, 17.698], [8.545, 1.573, 13.246], [1.726, 7.376, 15.079], [7.574, 4.392, 17.089], [8.268, 9.75, 14.514], [3.295, 1.888, 12.621], [0.464, 8.778, 19.76], [9.872, 5.366, 16.367], [0.786, 1.798, 15.835], [9.612, 7.62, 17.979], [9.667, 5.907, 14.71], [9.669, 8.628, 13.614], [3.467, 0.826, 14.576], [7.657, 8.988, 20.108], [7.78, 0.96, 14.68], [7.658, 2.566, 18.102]]}, "run_times": ["melt and quench of 2 cells with the learned potential PET-MAD, 64 runs (164 atoms): 1,983 to 5,738 s each on 4 vCPUs (AMD EPYC, Intel Xeon).", "r²SCAN relaxation, 128 runs (164 atoms): 97 to 1,461 s each on 16 vCPUs (AMD EPYC, Intel Xeon).", "HSE06 single point, 4 runs (164 atoms): 412 to 609 s each on 16 vCPUs (AMD EPYC)."]}